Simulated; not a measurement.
{"formula": "LaAu", "space_group": "Pnma", "property": "an error bar on a formation energy", "method": {"name": "BEEF-vdW's ensemble, starting from the crystal as relaxed in r²SCAN", "program": "VASP 6.6.1", "settings": {"compare": "elements"}, "run_in": "BEEF-vdW", "as_run": ["Energies in BEEF-vdW, by VASP. Each spread is one standard deviation over its ensemble of functionals, with the structures and densities held.", "The crystal was relaxed again in BEEF-vdW, and its volume grew by 3.9%."], "by_quantity": ["formation energy: BEEF-vdW, with its ensemble's spread"], "in_general": "The crystal, its elements and competing phases are relaxed in BEEF-vdW, which has an ensemble of variants (Wellendorff et al., 2012). All variants are GGAs with the same dispersion, so their spread misses shared errors. Of our 124 nonmagnetic compounds, 65% had a measured enthalpy within one spread. BEEF-vdW's formation enthalpies averaged 0.18 eV per atom too shallow for insulators, 0.12 for carbides, nitrides and borides, and about right for intermetallics. VASP gives the energies, their parts, forces and stresses, and ASE makes the ensemble's members from the parts. Our own scripts step the structures to their minima, take differences between phases, and work out the members' spread and shares."}, "notes": ["Energies in BEEF-vdW, by VASP. Each spread is one standard deviation over its ensemble of functionals, with the structures and densities held.", "It wasn't set against any competing phase."], "values": {"formation_energy_in_BEEF-vdW_in_eV_per_atom": -0.814, "spread_of_the_formation_energy_over_BEEF-vdW's_ensemble_in_eV_per_atom": 0.145}, "structure": {"cell": {"a": 7.647, "b": 4.874, "c": 5.928}, "sites": [["La", "4c", 0.1873, 0.25, 0.1455], ["Au", "4c", 0.0406, 0.25, 0.6504]], "relaxed_in": "r²SCAN", "starting_structure": "a calculated one from the Materials Project"}, "notes_on_the_results": {"notes": ["The crystal was relaxed again in BEEF-vdW, and its volume grew by 3.9%.", "Formation energy: −0.814 eV per atom, with a spread of 0.145, from double hcp La (space group P6_3/mmc) and fcc Au (space group Fm-3m)."], "on_the_method": {"uncertainty_of_the_calculation": {"formation energy": "0.15 eV per atom"}}}, "run_times": {"this_calculation": ["VASP, BEEF-vdW single point, 2 runs (8 atoms): 34 s (24 k-points, light settings) and 2.1 min (200 k-points) on 16 vCPUs (Intel Xeon).", "The learned potential PET-OMat, finite-difference Hessian to precondition DFT's relaxation (8 atoms): 10 s on 4 vCPUs (AMD EPYC).", "VASP, BEEF-vdW relaxation (8 atoms, 90 k-points, 4 steps): 5.1 min on 16 vCPUs (Intel Xeon).", "VASP, BEEF-vdW single point with its error ensemble, 3 runs: from 13 s (1 atom, 18×18×18 k-mesh) to 2.0 min (8 atoms, 200 k-points) on 16 vCPUs, summing to 4.2 min.", "Together these used 3.2 vCPU-hours."]}}